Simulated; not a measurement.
{"formula": "TiNi", "space_group": "Pm-3m", "property": "relaxed structure and ground state", "method": {"name": "BLYP", "program": "dft", "in_general": "The crystal is relaxed with density functional theory in a plane-wave PAW code, using BLYP, a GGA functional, with spin. DFT starts from a learned potential's guess (PET-MAD or PET-OMat) where that lies near the starting structure, and from the starting structure too where the guess goes far. A few collinear magnetic orders are tried wherever a moment survives, and the relaxation keeps the starting symmetry unless such an order lowers it. All this is at 0 K, for perfectly ordered crystals, without zero-point energy, spin–orbit coupling, a Hubbard U or long-range dispersion forces."}, "structure": {"cell": {"a": 3.045}, "sites": [["Ti", "1a", 0, 0, 0], ["Ni", "1b", 0.5, 0.5, 0.5]], "relaxed_in": "BLYP", "starting_structure": "a calculated one from the Materials Project", "before_relaxation": {"space_group": "Pm-3m", "cell": {"a": 2.988}, "sites": [["Ti", "1a", 0, 0, 0], ["Ni", "1b", 0.5, 0.5, 0.5]]}}, "values": {"volume_Å3_per_atom": 14.12, "density_g_per_cm3": 6.27, "formation_energy_eV_per_atom": -0.385, "band_gap_eV": 0.0, "magnetic_order": "none"}, "notes_on_the_results": {"notes": ["Relaxed TiNi: space group Pm-3m, 2 atoms in the primitive cell, 14.12 Å³ per atom, 6.27 g/cm³", "Neighbours: Ti has 8 Ni at 2.64 Å and 6 Ti at 3.05 Å. Ni has 8 Ti at 2.64 Å and 6 Ni at 3.05 Å.", "Formation energy: −0.385 eV per atom, from hcp Ti (space group P6_3/mmc) and ferromagnetic fcc Ni (space group Fm-3m).", "Magnetism: no moments. No lower state came from starting with parallel or opposed spins.", "Band gap (BLYP): none, so it is a metal. The density of states at the Fermi level, averaged over about 0.1 eV, is 1.48 per eV per atom."]}, "run_times": {"this_calculation": ["BLYP single point, 12 runs: from 1 s (2 atoms, 2,048 k-points, light settings) to 24 s (4 atoms, 1,024 k-points, spin-polarised, light settings) on 4 vCPUs, summing to 81 s.", "BLYP relaxation, 2 runs (2 atoms): 5 s (8,788 k-points, 3 steps) and 6 s (3,456 k-points, 5 steps) on 4 vCPUs (AMD EPYC).", "BLYP single point with band energies (2 atoms, 1,458 k-points, bands at 248 k-points): 2 s on 4 vCPUs (AMD EPYC).", "Together these used 6.3 vCPU-minutes."]}}